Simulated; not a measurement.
{"formula": "NaNpI4", "space_group": "C2/m", "property": "Bader charges", "method": {"name": "r²SCAN+rVV10, with Bader's analysis of the density", "program": "our DFT code", "known_error": "In our tests on over 100 crystals, our DFT code's and VASP's mean charges of an element differed by 0.01 e in the median, and by about 0.3 e at most, in perchlorates, where our DFT code's match a calculation with all the electrons."}, "notes": ["A Bader charge is not an oxidation state: in a salt it's usually smaller, and in an alloy it also counts how the atoms share the space.", "Our own script averages the atoms' charges, and gives any maximum of the density on a bond between two like atoms of a non-metal or metalloid to those atoms.", "The values leave out spin–orbit coupling.", "The remaining notes are on the crystal's structure and ground state.", "A partly filled 5f shell has several states in r²SCAN, and a calculation can end in one that is up to 0.1 eV per atom above the lowest, with another gap and another ranking of the magnetic orders.", "The ground state's moments on neptunium are the spins alone, without the orbital moments that spin–orbit coupling brings. The real moments on neptunium, and their order, may be quite different, or they may vanish.", "r²SCAN puts the filled 5f levels of neptunium too high and the empty ones too low, so the real gap may be much wider than r²SCAN's, as it was by 1.5 to 2 eV in our tests of three dioxides.", "With spin–orbit coupling a gap in r²SCAN+rVV10 is usually too narrow, so it needn't be nearer the real one than the gap without.", "r²SCAN+rVV10 can choose the wrong magnetic order, or give one to a crystal that really has none."], "caution": "The crystal's structure or ground state is in some doubt; see the notes after the results.", "values": {"mean_charges_e": {"Na": 0.86, "Np": 1.82, "I": -0.67}, "mean_basin_volumes_Å3": {"Na": 10.0, "Np": 23.4, "I": 52.4}}, "structure": {"cell": {"a": 15.88, "b": 4.537, "c": 7.765, "beta": 118.83}, "sites": [["Na", "2a", 0, 0, 0], ["Np", "2d", 0, 0.5, 0.5], ["I", "4i", 0.1312, 0, 0.4734], ["I", "4i", 0.3752, 0, 0.0507]], "relaxed_in": "r²SCAN+rVV10", "starting_structure": "a calculated one from the Alexandria database"}, "ground_state": {"method": "r²SCAN+rVV10", "program": "our DFT code", "energy_above_hull_meV_per_atom": 43, "magnetic_order": "ferromagnetic", "kind_of_order_is_decided_in_this_method": false}, "notes_on_the_results": {"notes": ["The remaining notes are on the crystal's structure and ground state.", "The magnetic order is undecided, since the lowest states are too close to rank with confidence."]}, "run_times": {"this_property": ["Our DFT code, r²SCAN+rVV10 single point with Bader charges (6 atoms, 240 k-points, spin-polarised): 1.8 min on 16 vCPUs (Intel Xeon)."]}}